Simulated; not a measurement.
{"subject": "Diffusion of one Ti adatom on bare ZrN(100)", "series": ["Adatoms on bare ZrN(100), in which the adatom changes", "Ti adatoms on bare faces of compounds and semiconductors, in which the substrate changes"], "substrate": "The cell has Zr₃₆N₃₆ and one adatom, in 9.71 × 9.71 Å at 90°, and is 22.4 Å high. The slab was cut from the bulk crystal, with 4 atomic layers. The lowest 2 are held at the bulk's places. Its lattice constants are r²SCAN+rVV10's. The clean slab was relaxed in each semilocal method, also from one random shake, which found nothing lower by over 0.02 eV.", "method": {"r²SCAN+rVV10": "Plane-wave PAW in the DFT code, with a cutoff of 510 eV (the middle of a smooth one), 3 × 3 k-points centred on Γ, Gaussian smearing of 0.15 eV extrapolated to zero, and a dipole correction. Spin is collinear, with a free moment. Each site and saddle is converged to 0.03 eV/Å on DFT's own forces, and each saddle's DFT curvature along its path is negative or nearly zero, unless a doubt says otherwise. Forces had an SCF tolerance of 1e-6 eV an atom, which is looser than the default. Each energy had the default, and the program's search for lower electronic states.", "rev-vdW-DF2": "Converged in the same way in the same cell, with a cutoff of 510 eV. Its points began at r²SCAN+rVV10's, and it had no search of its own for other sites or paths.", "RPBE": "Converged in the same way in the same cell, with a cutoff of 510 eV. Its points began at r²SCAN+rVV10's, and it had no search of its own for other sites or paths.", "search": "The learned potential PET-MAD-S v1.6.0 and then PET-OMat-S v1.0.0, corrected to this case's 24 r²SCAN+rVV10 points, proposed the structures. From 6 unlike places it found 3 sites and traced 1 path between sites. Exchange with the surface's atoms isn't covered. Every energy here is DFT's, but which sites a saddle joins, and the stability of each point in other directions, rest on that corrected potential.", "left_out": "The energies have no zero-point or thermal part, and no spin–orbit coupling. The cell is neutral, and the surface has no defects but those named."}, "known_errors": ["Against 87 measured barriers on flat faces, mostly of metals, r²SCAN+rVV10's median error is 26% (0.08 eV), more often too high than too low, which misses our mark of 20%. Between cases that share an adatom or a substrate and differ by over 0.1 eV, it has the right order in 169 of 186 pairs, with a mean error of 47% of the mean difference. The measurements have errors too, and those of different laboratories sometimes differ severalfold. Only 9 of them aren't on metals (Ge(001), Si(001), TiO2(110), graphene), and there the median error is 31% (0.09 eV), or 26% in PBEsol.", "Against 26 measured adsorption energies of metal atoms, nearly all on metals, r²SCAN+rVV10's median error is 26% (0.53 eV; always guessing the measured median gives 15%), and it binds too strongly in 21. That misses our mark of 10%.", "A harder search from other starts, begun on another potential, was made for 19 random cases of this sort (4 slower ones, on the less symmetric faces above all, had not ended, and may do worse). It changed 1 of 18 barriers by over 0.03 eV (+0.12 eV), and 3 more had a value in only one of the searches. Rearranged structures are only met by chance, and it met one over 0.1 eV below the usual search's lowest in 4 of those cases. In one its lowest site was 0.1 eV (3%) lower.", "Thicker or wider slabs of this sort weren't tried with an adatom."], "meanings": "An adsorption energy is from the clean slab and the free atom, and is negative where the atom binds. A barrier for hopping is the highest saddle on the lowest route that was found from the adatom's lowest site to a copy of it, less that site's energy. A structure counts as rearranged, and not as a site, if an atom of the slab has left its place, or if the adatom lies over 2 Å below where it would touch the slab from above (by covalent radii).", "doubts": ["Some of these results are doubtful; see the notes after them."], "energies_eV": {"barrier for hopping, in the easiest direction": {"r²SCAN+rVV10": 1.128, "rev-vdW-DF2": 0.879, "RPBE": 0.971}, "adsorption energy": {"r²SCAN+rVV10": -3.137, "rev-vdW-DF2": -3.547, "RPBE": -2.844}}, "agreement_between_methods": ["The barrier for hopping spans 0.249 eV among these 3 methods, or 25% of their mean size.", "The adsorption energy spans 0.703 eV among these 3 methods, or 22% of their mean size.", "They agree on the sign of each energy that more than one of them gives."], "rates_per_second": {"about": "At 25, 100, 250 and 400 °C, for crossing one copy of that saddle from the site that its barrier counts from, by transition-state theory with no tunnelling or recrossing. Every method takes r²SCAN+rVV10's prefactors, which treat the adatom alone, on a held slab, as a quantum harmonic oscillator. The prefactors haven't been checked against measurements, and an error of 0.1 eV in a barrier changes a rate 49-fold at 25 °C and 5.6-fold at 400 °C.", "hopping, in the easiest direction": {"prefactor": "3.0e12, 3.0e12, 3.0e12, 3.0e12 (from vibrations of 3.9, 3.9 and 8.1 THz at the site, and 6.0 and 7.0 THz across the saddle)", "r²SCAN+rVV10": "2.6e-7, 1.8e-3, 4.1e1, 1.1e4", "rev-vdW-DF2": "4.2e-3, 4.1e0, 1.0e4, 7.9e5", "RPBE": "1.2e-4, 2.3e-1, 1.3e3, 1.6e5", "fastest_over_slowest": "1.6e4, 2.3e3, 2.5e2, 73"}}, "routes_in_r²SCAN+rVV10": {"barrier for hopping, in the easiest direction": "Routes of this height span the whole plane. On the corrected potential one of them has 1 move, of 3.2 Å, and advances by (-3.2, 0.0) Å."}, "sites_and_saddles_in_r²SCAN+rVV10": {"lowest site": {"nearest_neighbours_A": "1 N at 1.95, 4 Zr at 3.03", "height_over_the_clean_slab's_outermost_atom_A": 1.88, "most_displaced_atom_of_the_slab": "Zr, by 0.09 Å", "adatom's_Bader_charge_e": 0.14, "adatom's_Hirshfeld_moment_muB": 1.54, "cell's_moment_muB": 2.86, "change_in_the_work_function_eV": 0.39, "atoms_around_the_adatom_A": "Ti 0.00 0.00 0.00; N 0.00 0.00 -1.95; Zr -1.65 -1.65 -1.94; Zr 1.65 -1.65 -1.94; Zr 1.65 1.65 -1.94; Zr -1.65 1.65 -1.94; N 0.00 -3.28 -1.95; N 0.00 3.28 -1.95; N 3.28 0.00 -1.95; N -3.28 0.00 -1.95; Zr 0.00 0.00 -4.14"}, "saddle of the hop": {"energy_over_the_lowest_site_eV": 1.128, "nearest_neighbours_A": "1 N at 2.03, 1 N at 2.31, 2 Zr at 2.59", "height_over_the_clean_slab's_outermost_atom_A": 1.69, "most_displaced_atom_of_the_slab": "N, by 0.18 Å", "adatom's_Bader_charge_e": 0.52, "adatom's_Hirshfeld_moment_muB": 0.81, "cell's_moment_muB": 0.9, "change_in_the_work_function_eV": 0.46, "adatom's_rough_share_of_the_motion_along_the_path": 0.85, "atoms_around_the_adatom_A": "Ti 0.00 0.00 0.00; N -1.30 0.00 -1.56; N 1.71 0.00 -1.55; Zr 0.23 -1.80 -1.85; Zr 0.23 1.80 -1.85; Zr -3.04 -1.63 -1.79; Zr -3.04 1.63 -1.79; N -1.43 3.29 -1.74; N -1.43 -3.29 -1.74; N 1.87 -3.29 -1.72; N 1.87 3.29 -1.72; Zr -1.39 0.00 -3.94"}, "other site 1": {"energy_over_the_lowest_site_eV": 1.118, "nearest_neighbours_A": "1 N at 2.10, 1 N at 2.12, 2 Zr at 2.56", "height_over_the_clean_slab's_outermost_atom_A": 1.65, "most_displaced_atom_of_the_slab": "N, by 0.20 Å", "adatom's_Bader_charge_e": 0.57, "adatom's_Hirshfeld_moment_muB": 0.7, "cell's_moment_muB": 0.82, "change_in_the_work_function_eV": 0.44, "atoms_around_the_adatom_A": "Ti 0.00 0.00 0.00; N 1.48 0.00 -1.49; N -1.50 0.00 -1.49; Zr -0.01 -1.82 -1.81; Zr -0.01 1.82 -1.81; Zr 3.24 -1.62 -1.75; Zr 3.24 1.62 -1.75; Zr -3.26 1.62 -1.75; Zr -3.26 -1.62 -1.75; N 1.65 -3.29 -1.69; N 1.65 3.29 -1.69; N -1.67 -3.29 -1.69; N -1.67 3.29 -1.69"}}, "clean_surface": {"work_function_eV": {"r²SCAN+rVV10": 2.27, "rev-vdW-DF2": 2.72, "RPBE": 2.16}, "top_layer's_d_band_centre_from_the_Fermi_level_eV": {"r²SCAN+rVV10": {"Zr": 1.39}}}, "free_atom": {"moment_muB": {"r²SCAN+rVV10": 4.0, "rev-vdW-DF2": 3.5, "RPBE": 3.7}, "note": "Each is that method's lowest state, while the real atom has 2 unpaired electrons (by ASE's table)."}, "notes_on_the_results": {"doubts": ["For the lowest site, saddle of the hop, other site 1 and clean slab, the program warned in r²SCAN+rVV10 that some electron density remains in the middle of the vacuum.", "For the lowest site, saddle of the hop and clean slab, the program warned in rev-vdW-DF2 that some electron density remains in the middle of the vacuum.", "For the lowest site, saddle of the hop and clean slab, the program warned in RPBE that some electron density remains in the middle of the vacuum."]}, "run_times": ["r²SCAN+rVV10 relaxation of a clean slab (72 atoms): 314 s on 16 vCPUs (AMD EPYC).", "search for sites and paths on the learned potential PET-MAD-S v1.6.0 (73 atoms): 79 s on 8 vCPUs (Intel Xeon).", "r²SCAN+rVV10 single points that steer the search in the DFT code, 3 runs (73 atoms): 18 to 19 s each on one H100.", "search for sites and paths on the learned potential PET-OMat-S v1.0.0, corrected to the DFT points so far, 3 runs (73 atoms): 94 to 142 s each on 8 vCPUs (AMD EPYC, Intel Xeon).", "r²SCAN+rVV10 points that settle a minimum, and its search for lower states, in the DFT code, 2 runs (73 atoms): 40 to 91 s each on one H100.", "r²SCAN+rVV10 points that settle a saddle, and its search for lower states, in the DFT code (73 atoms): 237 s on one H100.", "r²SCAN+rVV10 single point of a clean slab, with the search for lower states, in the DFT code (72 atoms): 300 s on 16 vCPUs (AMD EPYC).", "r²SCAN+rVV10 states of a free atom in the DFT code (1 atoms): 75 s on 8 vCPUs (AMD EPYC).", "r²SCAN+rVV10 single points for the adatom's vibrations in the DFT code, 2 runs (73 atoms): 32 to 50 s each on one H100.", "rev-vdW-DF2 relaxation of a clean slab, 2 runs (72 atoms): 18 to 188 s each on 16 vCPUs (AMD EPYC).", "rev-vdW-DF2 single point of a clean slab, with the search for lower states, in the DFT code (72 atoms): 168 s on 16 vCPUs (AMD EPYC).", "rev-vdW-DF2 states of a free atom in the DFT code (1 atoms): 124 s on 8 vCPUs (AMD EPYC).", "rev-vdW-DF2 points that settle a minimum, and its search for lower states, in the DFT code (73 atoms): 34 s on one H100.", "rev-vdW-DF2 points that settle a saddle, and its search for lower states, in the DFT code (73 atoms): 87 s on one H100.", "RPBE relaxation of a clean slab, 2 runs (72 atoms): 15 to 161 s each on 16 vCPUs (AMD EPYC).", "RPBE single point of a clean slab, with the search for lower states, in the DFT code (72 atoms): 232 s on 16 vCPUs (AMD EPYC).", "RPBE states of a free atom in the DFT code (1 atoms): 61 s on 8 vCPUs (AMD EPYC).", "RPBE points that settle a minimum, and its search for lower states, in the DFT code (73 atoms): 24 s on one H100.", "RPBE points that settle a saddle, and its search for lower states, in the DFT code (73 atoms): 55 s on one H100."]}